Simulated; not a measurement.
{"formula": "MgRuAs", "space_group": "Pnma", "property": "Mössbauer parameters", "of": {"nucleus": "99Ru"}, "method": {"name": "r²SCAN", "program": "dft", "known_error": "In our tests its isomer shifts missed 11 measured ones by 0.06 mm/s on average, of a range of 1.9."}, "notes": ["The parameters are for atoms at rest. Velocities are for the γ ray of 89.4 keV. The coupling is eQVzz, for the excited level's tabulated quadrupole moment Q of +231 mb (Stone, IAEA, INDC(NDS)-0833, 2021).", "The isomer shift is against Ru metal, from the density at the nucleus by a straight line that is fitted to the measured shifts of 11 sites. Four of those are complex ions, which we calculated in salts of our own choice. We haven't compared this nucleus's calculated couplings with measured ones."], "caution": "Some of these results are doubtful; see the notes after them.", "structure": {"cell": {"a": 6.636, "b": 4.058, "c": 7.176}, "sites": [["Mg", "4c", 0.0157, 0.25, 0.1665], ["Ru", "4c", 0.1516, 0.25, 0.5424], ["As", "4c", 0.2904, 0.25, 0.8638]], "relaxed_in": "r²SCAN", "starting_structure": "a calculated one from the Alexandria database"}, "values": {"sites": {"Ru": {"isomer_shift_mm_per_s": -0.51, "quadrupole_coupling_mm_per_s": -0.21, "Vzz_1e21_V_per_m2": -2.7, "asymmetry": 0.54, "Vzz_axis": "at 71° to its shortest bond (to As)"}}}, "ground_state": {"method": "r²SCAN", "program": "dft", "energy_above_hull_meV_per_atom": 56, "magnetic_order": "none"}, "notes_on_the_results": {"notes": ["At Ru, a coarser mesh of k-points changes the quadrupole coupling by 0.02 mm/s.", "By Löwdin's projections, Ru's d orbitals hold 7.74 electrons, and dxy + dx²−y² − (dxz + dyz)/2 − dz² is −0.09, with z along the axis of Vzz. These counts move charge from anions to cations, so they compare only between sites with like neighbours, and to about 0.03 electron. A positive imbalance makes Vzz more positive, but uneven p orbitals, which aren't counted, often outweigh it."]}, "run_times": {"this_property": ["r²SCAN single point with electric field gradients (12 atoms, 924 k-points): 14 s on 16 vCPUs (AMD EPYC).", "r²SCAN single point with electric field gradients (12 atoms, 450 k-points): 28 s on 4 vCPUs (AMD EPYC).", "r²SCAN single point (12 atoms, 450 k-points): 46 s on 4 vCPUs (AMD EPYC).", "Together these used 8.7 vCPU-minutes."]}}